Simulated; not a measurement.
{"formula": "Cu3VS4", "space_group": "P-43m", "property": "Raman spectrum", "method": {"name": "harmonic modes at Γ, from force constants, Born charges and Raman tensors by perturbation theory in r²SCAN, with Placzek's formula for a powder's areas at 532 nm and 300 K, off resonance", "program": "The DFT code, with our own scripts for the modes, their symmetries and their areas", "known_error": "In our tests on 40 insulators, half of 110 measured Raman lines were met within 1.4%, and nine in ten within 7%; the line of largest area was the one that is measured strongest in 8 of 10 crystals (whose spectra we took from memory), and no efficiency was set against a measured one."}, "notes": ["Strongest means of largest area. Widths aren't calculated, and a narrow line may stand taller.", "Only a few kinds of bond are examined in naming a mode's motion, so it may also stretch others.", "The remaining notes are on the crystal's structure and ground state.", "r²SCAN puts Cu's and Ag's filled d levels too high, so such a compound's gap is typically 0.6 to 1.1 eV too narrow, and can close."], "caution": "Some of these results are doubtful; see the notes after them.", "structure": {"cell": {"a": 5.375}, "sites": [["Cu", "3c", 0, 0.5, 0.5], ["V", "1b", 0.5, 0.5, 0.5], ["S", "4e", 0.2632, 0.2632, 0.2632]], "relaxed_in": "r²SCAN", "starting_structure": "a measured one from the Crystallography Open Database"}, "values": {"lines_allowed_by_symmetry": 6, "strongest_line_cm-1": 396, "strongest_line_percent_of_area": 53, "strongest_line_efficiency_1e-9_per_cm_per_sr": 3200, "total_efficiency_1e-9_per_cm_per_sr": 6000, "lines": [{"frequency_cm-1": 158, "symmetry": "T2", "area_percent_of_strongest": 16, "kinetic_energy_and_motion": "Cu 91%"}, {"frequency_cm-1": 211, "symmetry": "T2", "area_percent_of_strongest": 21, "kinetic_energy_and_motion": "Cu 40%, S 34%, V 26%"}, {"frequency_cm-1": 292, "symmetry": "T2", "area_percent_of_strongest": 2, "kinetic_energy_and_motion": "S 83%; stretches Cu–S"}, {"frequency_cm-1": 312, "symmetry": "E", "area_percent_of_strongest": 49, "kinetic_energy_and_motion": "S 100%; stretches Cu–S"}, {"frequency_cm-1": 396, "symmetry": "A1", "area_percent_of_strongest": 100, "kinetic_energy_and_motion": "S 100%; stretches V–S"}, {"frequency_cm-1": 451, "symmetry": "T2", "area_percent_of_strongest": 1, "kinetic_energy_and_motion": "V 51%, S 47%; stretches V–S"}], "optical_modes_by_where_symmetry_allows_them": {"Raman": "A1 + E", "Raman and infrared": "4T2", "neither Raman nor infrared": "2T1"}, "mean_electronic_permittivity": 6.84}, "ground_state": {"method": "r²SCAN", "program": "dft", "energy_above_hull_meV_per_atom": 0, "magnetic_order": "none"}, "notes_on_the_results": {"notes": ["In the vibration at 396 cm⁻¹, with the largest move of an atom taken as 0.1 Å, the first-order changes of length include +0.10 Å for V–S (2.20 Å long) and +0.03 Å for Cu–S (2.29 Å long).", "With a least direct gap of only 1.53 eV in r²SCAN, the Raman strengths are rough, and in our test a gap of 1.2 eV gave ZnO the wrong strongest line. They grow fast as a gap narrows, so any error in the gap shows in them, and a laser of 2.33 eV that is near the real gap, or above it, gives other strengths, by resonance.", "Polar modes are given at their transverse frequencies, with only the Raman area that is scattered within about 15 cm⁻¹ of those. Their longitudinal and oblique waves scatter at other frequencies, up to 459 cm⁻¹, and are left out of the lines, the total and the shares.", "A separate calculation of its harmonic spectrum, by frozen waves, found no imaginary mode at its own wavevectors."]}, "run_times": {"this_property": ["r²SCAN DFPT Γ-point phonons, permittivity and Born charges with their ground state (8 atoms, 5×5×5 k-mesh, further k-points of its own for the field's response): 19 s on 16 vCPUs (AMD EPYC).", "r²SCAN DFPT Raman tensors and χ⁽²⁾ with their ground state (8 atoms, 5×5×5 k-mesh, further k-points of its own for the field's response): 27 s on 16 vCPUs (AMD EPYC).", "Together these used 12 vCPU-minutes."]}}